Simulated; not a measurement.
{"formula": "C14H10FNOS", "space_group": "P-1", "property": "effective masses", "method": {"name": "r²SCAN+rVV10 without spin–orbit coupling or phonons, as the bare bands' conductivity masses, averaged over each edge's carriers at 300 K", "program": "The DFT code and BoltzTraP2 26.3.1"}, "notes": ["A carrier's mass is the harmonic mean over directions.", "The distance to the next band is the least at one k-point, among the states within 0.1 eV of the edge.", "A density-of-states mass gives the effective density of states at 300 K, and can lie under the conductivity mass where a band isn't parabolic.", "Values are capped at 50 mₑ. A heavier mass is only rough, and the interpolation's noise can make it far too light.", "Coordinates of k are in the reciprocal axes of the conventional cell.", "The remaining notes are on the crystal's structure and ground state.", "In a crystal of molecules, the gap in r²SCAN+rVV10 was typically 35 to 45% narrower than by G₀W₀ in our tests."], "values": {"electron_mass_mₑ": 33, "electron_masses_by_direction_mₑ": {"at 14° from [1−10]": 26, "at 20° from the normal to the ac plane": 27, "at 7° from c": "over 50"}, "electron_density_of_states_mass_mₑ": 10, "effective_density_of_conduction_states_at_300_K_per_cm3": 8.3e+20, "conduction_bottom_at": "zone-boundary point k = (0, 0.5, −0.5)", "distance_to_the_next_conduction_band_eV": 0.29, "hole_mass_mₑ": 17, "hole_masses_by_direction_mₑ": {"along b": 6.3, "at 13° from [111]": "over 50", "at 29° from [10−1]": "over 50"}, "hole_density_of_states_mass_mₑ": 12, "effective_density_of_valence_states_at_300_K_per_cm3": 1.1e+21, "valence_top_at": "zone-boundary point k = (0, 0, 0.5)", "distance_to_the_next_valence_band_eV": 0.15}, "structure": {"cell": {"a": 7.09, "b": 7.056, "c": 12.105, "alpha": 100.07, "beta": 98.43, "gamma": 109.44}, "sites": [["C", "2i", 0.0115, 0.0502, 0.3241], ["C", "2i", 0.0728, 0.4145, 0.1149], ["C", "2i", 0.0557, 0.9875, 0.2182], ["C", "2i", 0.0661, 0.4789, 0.7218], ["C", "2i", 0.0871, 0.5636, 0.8366], ["C", "2i", 0.1308, 0.5889, 0.3462], ["C", "2i", 0.1694, 0.1449, 0.421], ["C", "2i", 0.2681, 0.4856, 0.1841], ["C", "2i", 0.2585, 0.0195, 0.2107], ["C", "2i", 0.3006, 0.5766, 0.3009], ["C", "2i", 0.2947, 0.1376, 0.8772], ["C", "2i", 0.3727, 0.1786, 0.4151], ["C", "2i", 0.4138, 0.1135, 0.308], ["C", "2i", 0.4646, 0.725, 0.482], ["H", "2i", 0.0427, 0.3399, 0.0248], ["H", "2i", 0.1446, 0.9768, 0.6678], ["H", "2i", 0.1357, 0.1914, 0.5037], ["H", "2i", 0.1961, 0.465, 0.6884], ["H", "2i", 0.2897, 0.9695, 0.1277], ["H", "2i", 0.3149, -0.011, 0.8582], ["H", "2i", 0.3437, 0.2229, 0.8129], ["H", "2i", 0.3947, 0.4678, 0.1487], ["H", "2i", 0.3852, 0.2269, 0.9624], ["H", "2i", 0.4295, 0.8619, 0.6994], ["O", "2i", 0.0871, 0.1063, 0.881], ["N", "2i", 0.4859, 0.6564, 0.379], ["S", "2i", 0.2116, 0.6954, 0.4917], ["F", "2i", 0.2765, 0.6306, 0.9069]], "relaxed_in": "r²SCAN+rVV10", "starting_structure": "a measured one from the Crystallography Open Database"}, "ground_state": {"method": "r²SCAN+rVV10", "program": "dft", "energy_above_hull_meV_per_atom": 245, "magnetic_order": "none"}, "notes_on_the_results": {"notes": ["Electrons, whose edge lies at the zone-boundary point k = (0, 0.5, −0.5): 26.1 mₑ at 14° from [1−10], 27.4 at 20° from the normal to the ac plane and 61 at 7° from c, with a harmonic mean of 32.9. Their density-of-states mass, with all bands and valleys, is 10.3 mₑ. At the edge's own wavevector, the next band lies 0.42 eV higher. Among the states within 0.1 eV of the edge, that vertical distance falls to about 0.29 eV.", "Holes, whose edge lies at the zone-boundary point k = (0, 0, 0.5): 6.29 mₑ along b, 84 at 13° from [111] and 570 at 29° from [10−1], with a harmonic mean of 17.4. Their density-of-states mass, with all bands and valleys, is 12.3 mₑ. At the edge's own wavevector, the next band lies 0.35 eV lower. Among the states within 0.1 eV of the edge, that vertical distance falls to about 0.15 eV.", "The remaining notes are on the crystal's structure and ground state.", "Its volume ends 5% smaller than in the measured structure from which it began. The calculation leaves out thermal and zero-point expansion."], "on_the_method": {"known_error": "We have no test on crystals of molecules or on bands as narrow as its electrons' and holes', whose masses depend strongly on the functional, and whose real carriers often hop as small polarons."}}, "run_times": {"this_property": ["r²SCAN+rVV10 single point with band energies, 4 runs (56 atoms, 18 k-points): from 14 s (bands at 61 k-points) to 78 s (bands at 320 k-points) on 16 vCPUs, summing to 2.5 min.", "BoltzTraP2, band interpolation and Boltzmann transport (56 atoms, 4 bands, 248 irreducible k-points): 4 s on 4 vCPUs (AMD EPYC).", "Together these used 41 vCPU-minutes."]}}